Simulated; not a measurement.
{"formula": "CaYAgTeSe2", "space_group": "Cmcm", "property": "refractive index and optical absorption", "method": {"name": "r²SCAN+rVV10 by independent particles, moved to HSE06's gap, without excitons, local fields, phonons or spin–orbit coupling", "program": "dft", "known_error": "In our tests on 54 crystals with direct gaps over 1.2 eV, it missed the refractive index measured below the gap by 3% on average, while Abbe numbers were about a quarter too high, and absorption near the edge was often only half the measured."}, "notes": ["If p, d or f levels of Te form a band edge, spin–orbit coupling mixes them, which can brighten a weak or forbidden transition, though not one that parity forbids, and can shrink the spread between polarisations.", "The onsets share the error of HSE06's gap. In our tests on 80 compounds of Cu or Ag, HSE06 missed the measured gap by 0.35 eV on average, and was usually too narrow.", "Coordinates of k are in the reciprocal axes of the conventional cell.", "The remaining notes are on the crystal's structure and ground state.", "r²SCAN+rVV10 puts Cu's and Ag's filled d levels too high, so such a compound's gap is typically 0.6 to 1.1 eV too narrow, and can close."], "caution": "Some of these results are doubtful; see the notes after them.", "structure": {"cell": {"a": 4.095, "b": 13.902, "c": 11.134}, "sites": [["Ag", "4c", 0, 0.4795, 0.25], ["Ca", "4c", 0, 0.7851, 0.25], ["Y", "4a", 0, 0, 0], ["Te", "4c", 0, 0.1114, 0.25], ["Se", "8f", 0, 0.3634, 0.0665]], "relaxed_in": "r²SCAN+rVV10", "starting_structure": "a calculated one from the Open Quantum Materials Database"}, "values": {"refractive_index_at_long_wavelengths": 2.7, "electronic_permittivity": 7.28, "refractive_index_at_589_nm": 2.97, "refractive_index_at_589_nm_by_polarisation": {"along a": 2.94, "along b": 2.99, "along c": 2.98}, "birefringence_at_long_wavelengths": 0.011, "birefringence_at_589_nm": 0.056, "abbe_number": null, "onset_of_direct_absorption_at_1_per_μm_eV": 2.52, "onset_above_band_gap_eV": 0.9, "onset_of_direct_absorption_at_10_per_μm_eV": 2.95, "direct_absorption_at_589_nm_per_μm": 0.86, "efficiency_of_an_ideal_solar_cell_0.5_μm_thick_by_direct_absorption_percent": 16.3}, "ground_state": {"method": "r²SCAN+rVV10", "program": "dft", "energy_above_hull_meV_per_atom": 98, "magnetic_order": "none"}, "notes_on_the_results": {"notes": ["Every transition is moved up by 0.40 eV, which makes the least direct gap 1.61 eV, as in HSE06. That is also its band gap.", "The transition across r²SCAN+rVV10's least direct gap, at the zone-boundary point k = (0, 1, 0), is forbidden or nearly so: its Kane energy 2|p|²/m is under 0.01 eV. The first transition at that point whose mean Kane energy is 1 eV or more lies 1.64 eV higher.", "Direct absorption that is under 1 per μm, but can still matter in a thick piece, begins at the least direct gap of 1.61 eV.", "Some polarisation reaches 1 per μm at 1.80 eV, and at 2.78 eV all of them do, a spread of 0.98 eV. By axis, it is first reached at 1.80 eV along a, 2.34 eV along b and 2.78 eV along c. In between, the strongest absorption falls back to 1.3 per μm, at 2.48 eV.", "Up to 9 eV, the mean ε₂, smoothed by 0.1 eV, has peaks of 12 at 3.7 eV and 11 at 4.6 eV.", "Light of 589 nm lies above the direct gap, so the index there is the real part of a complex one, which we haven't tested and which can change fast with the wavelength. The mean index rises by 0.2475 from 656 to 486 nm, for an Abbe number of 8.0, which doesn't count, since the crystal absorbs at or near those wavelengths.", "Sunlight (AM1.5G) offers 25.0 mA/cm² above the band gap of 1.61 eV, of which a film 500 nm thick on a mirror, with no reflection at its front, absorbs 13.6. With only the radiative loss of a perfect absorber with that gap, a film's efficiency would be 16.3%.", "Spin–orbit coupling, which is left out, narrows the least direct gap by 0.10 eV, and may move the onsets by as much."]}, "run_times": {"this_property": ["HSE06 single point with band energies (12 atoms, 81 k-points, bands at 6 k-points): 42 s on 16 vCPUs (AMD EPYC).", "r²SCAN+rVV10 single point with independent-particle optics (12 atoms, 81 k-points, 166 bands, k·p interpolation between the k-points): 99 s on 4 vCPUs (AMD EPYC).", "r²SCAN+rVV10 single point with independent-particle optics (12 atoms, 81 k-points, 1 k-point for the optics, 39 empty bands): 41 s on 4 vCPUs (AMD EPYC).", "Together these used 21 vCPU-minutes."]}}